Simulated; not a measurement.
{"formula": "ZrNiGe", "space_group": "F-43m", "property": "second-order optical susceptibility", "method": {"name": "r²SCAN perturbation theory to third order, for the electrons at low frequency with the ions held", "program": "The DFT code, with our own scripts for the figures over directions", "known_error": "In our tests on CdTe, ZnGeP₂, GaAs and ZnO, whose gaps in r²SCAN are under 1.5 eV, the largest entries were 1.2, 1.2, 1.35 and 3.2 times those measured with infrared light (ZnO's by Zu et al., arXiv:2304.14532), and a smaller entry was far rougher."}, "notes": ["The response has local fields but no excitons, and keeps r²SCAN's own gap, which is about 0.8 eV on its k-mesh, though a mesh can miss the band edges.", "d is half of χ⁽²⁾, in Voigt's notation with x, y and z along a, b and c. Symmetry, and Kleinman's at low frequency, gives the entries that aren't listed, and all change sign in the inverted crystal.", "A powder's d is Kurtz and Perry's root mean square over orientations, which ignores phase matching. The largest d is a size, without its sign.", "A direction in square brackets is a lattice vector's.", "The remaining notes are on the crystal's structure and ground state.", "In an intermetallic compound, boride, carbide or silicide of a transition metal, the gap in r²SCAN can be too wide as well as too narrow."], "values": {"powder_d_pm_per_V": 146, "largest_d_with_pump_and_harmonic_polarised_alike_pm_per_V": 200, "light_polarised_for_that_d": "along [111]", "d_pm_per_V": {"d14": -173}, "refractive_index": 4.292, "miller_ratio_pm_per_V": 0.028}, "structure": {"cell": {"a": 5.856}, "sites": [["Zr", "4a", 0, 0, 0], ["Ni", "4c", 0.25, 0.25, 0.25], ["Ge", "4b", 0.5, 0.5, 0.5]], "relaxed_in": "r²SCAN", "starting_structure": "a guess, made by putting other elements into another crystal's structure, and relaxing or resizing it with learned potentials"}, "ground_state": {"method": "r²SCAN", "program": "dft", "energy_above_hull_meV_per_atom": 0, "magnetic_order": "none"}, "notes_on_the_results": {"notes": ["Miller's ratio is the powder's d over the cube of the mean linear susceptibility. The run bounds its own numerical error at 0.59 pm/V in an entry of d."]}, "run_times": {"this_property": ["r²SCAN DFPT Raman tensors and χ⁽²⁾ with their ground state (3 atoms, 6×6×6 k-mesh, 9×9×9 k-mesh for the density and further k-points of its own for the field's response): 53 s on 16 vCPUs (Intel Xeon)."]}}